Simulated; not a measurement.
{"material": "W(110) on TiSi-ended Ti₅Si₃(0001) (Mn₅Si₃ structure)", "family": "metal films on silicides and a germanide", "design": {"metal": "W(110)", "substrate": "Ti5Si3(0001):TiSi"}, "interface": "W(110) on TiSi-ended Ti₅Si₃(0001) (Mn₅Si₃ structure)", "metal_structure": "bcc", "model": "A clean film on a clean face, at 0 K. It is strained to a common cell with at least six of its atoms to a layer, and never to a smaller one or a multiple of that, even where the two lattices match, so it usually meets the face at many different sites. The work of adhesion is the work to part them, or twice the metal's surface energy if that is less. The contact angle follows from it by the Young–Dupré equation.", "method": "r²SCAN+rVV10 with PAW at 450 eV, in the DFT code. The learned potential PET-MAD searched for the face's reconstruction and the film's placing, and DFT relaxed the lowest that it found, with the ceramic's lower half held and the film's outer layers rigid. There is no dipole correction. Each material's crystal and surface energy, and an insulator's band edges, were calculated once beforehand, and aren't among this design's timed runs.", "check_against_measurements": {"summary": "No measurement of wetting was found for these crystals, so the values are unchecked. On insulating oxides and halides, the same method's changes were 0.73 J/m² off, against 0.84 for predicting none.", "properties": {}}, "known_limit": "The work to part is the strained film's, while the metal's surface energy is the unstrained one. The contact angle, the cap on the work of adhesion and any interface energy therefore mix the two, and may be biased where the strain changes the film's area by over 5%, as it does in this cell. The size of that bias wasn't calculated.", "warnings": ["This face's ending names its highest atoms, or an ionic crystal's highest cation, which needn't make up its whole outer plane."], "work_of_adhesion_J_per_m2": 4.73, "work_to_part_J_per_m2": 4.73, "work_to_part_before_sides_relax_J_per_m2": 5.35, "work_to_part_by_PET_MAD_J_per_m2": 4.38, "given_back_as_sides_relax_J_per_m2": {"film": 0.32, "ceramic": 0.3}, "contact_angle_degrees": 78, "metal_surface_energy_J_per_m2": 3.91, "ceramic_surface_energy_mean_of_both_faces_J_per_m2": 2.35, "first_layer_above_highest_ceramic_atom_angstrom": 1.94, "first_layer_to_nearest_ceramic_atom": {"W–Ti": {"least_angstrom": 2.65, "mean_angstrom": 2.82, "film_atoms": 15, "film_atoms_near_the_least": 14, "near_means_within_angstrom": 0.35}, "W–Si": {"least_angstrom": 2.46, "mean_angstrom": 2.62, "film_atoms": 15, "film_atoms_near_the_least": 14, "near_means_within_angstrom": 0.35}}, "in_the_top_angstrom_of_a_cell_of_the_bare_face": "3 Si and 3 Ti", "area_angstrom2": 95.7, "film_principal_strains": [-0.0402, -0.0596], "angle_as_laid_between_film_shortest_in_plane_bond_and_face_shortest_repeat_degrees": 19.1, "k_mesh": [4, 2, 1], "crystals": ["Ti₅Si₃ is indexed in P63/mcm, with a = 7.432 Å, c = 5.100 Å, as DFT relaxed it. It started from the Crystallography Open Database's entry 1541130, which PET-MAD relaxed first."], "structure_relaxed_by_PET_MAD": {"cell_angstrom": [[-3.716, -6.436, 0.0], [11.148, -6.436, 0.0], [0.0, 0.0, 28.934]], "elements": ["Ti", "Ti", "Ti", "Ti", "Ti", "Ti", "Si", "Si", "Si", "Si", "Si", "Si", "Ti", "Ti", "Ti", "Ti", "Ti", "Ti", "Ti", "Ti", "Ti", "Ti", "Si", "Si", "Si", "Si", "Si", "Si", "Ti", "Ti", "Ti", "Ti", "Ti", "Ti", "Ti", "Ti", "Ti", "Ti", "Si", "Si", "Si", "Si", "Si", "Si", "Ti", "Ti", "Ti", "Ti", "Ti", "Ti", "Ti", "Ti", "Ti", "Ti", "Si", "Si", "Si", "Si", "Si", "Si", "Ti", "Ti", "Ti", "Ti", "W", "W", "W", "W", "W", "W", "W", "W", "W", "W", "W", "W", "W", "W", "W", "W", "W", "W", "W", "W", "W", "W", "W", "W", "W", "W", "W", "W", "W", "W", "W", "W", "W", "W", "W", "W", "W", "W", "W", "W", "W", "W", "W", "W", "W", "W", "W", "W", "W", "W", "W", "W", "W", "W", "W", "W", "W", "W", "W", "W"], "positions_angstrom": [[5.564, -6.541, 14.261], [-1.899, -6.169, 14.256], [6.652, -11.162, 14.316], [2.985, -5.446, 14.16], [-0.852, -1.193, 14.214], [2.642, -8.224, 14.21], [8.207, -6.247, 14.52], [0.65, -6.608, 14.396], [5.042, -9.023, 14.299], [1.381, -2.172, 14.593], [-1.92, -3.605, 14.397], [5.146, -4.078, 14.344], [7.444, -8.478, 13.508], [-0.156, -8.784, 13.4], [7.38, -4.3, 13.086], [0.31, -4.205, 13.494], [9.282, -6.37, 11.881], [1.831, -6.499, 11.854], [4.548, -7.988, 11.876], [0.981, -1.62, 11.932], [-2.784, -4.786, 11.9], [4.661, -4.888, 11.824], [6.65, -6.476, 11.822], [-0.765, -6.427, 11.93], [5.967, -10.256, 11.893], [2.283, -3.984, 11.834], [-1.431, -2.494, 11.982], [2.183, -9.024, 11.788], [7.442, -4.302, 10.565], [-0.011, -4.272, 10.658], [7.475, -8.589, 10.637], [3.673, -2.144, 10.62], [5.573, -6.436, 9.332], [-1.859, -6.436, 9.332], [6.503, -11.264, 9.332], [2.787, -4.828, 9.332], [-0.929, -1.608, 9.332], [2.787, -8.044, 9.332], [8.233, -6.436, 9.332], [0.801, -6.436, 9.332], [5.173, -8.96, 9.332], [1.457, -2.524, 9.332], [-2.259, -3.912, 9.332], [5.173, -3.912, 9.332], [7.432, -8.581, 8.001], [-0.0, -8.581, 8.001], [7.432, -4.291, 8.001], [0.001, -4.291, 8.001], [9.273, -6.436, 6.938], [1.842, -6.436, 6.938], [4.653, -8.059, 6.937], [0.937, -1.623, 6.937], [-2.778, -4.812, 6.937], [4.653, -4.812, 6.937], [6.639, -6.436, 6.653], [-0.793, -6.436, 6.653], [5.971, -10.341, 6.653], [2.255, -3.905, 6.653], [-1.462, -2.532, 6.656], [2.254, -8.968, 6.656], [3.715, -10.726, 5.5], [-0.001, -4.29, 5.5], [7.432, -8.581, 5.5], [0.0, -8.581, 5.5], [7.918, -13.151, 16.556], [8.352, -10.603, 16.635], [5.156, -14.471, 16.519], [10.244, -14.31, 16.521], [10.685, -11.776, 16.495], [7.386, -15.702, 16.528], [12.466, -15.577, 16.53], [12.987, -13.003, 16.608], [9.712, -16.862, 16.431], [14.698, -16.99, 15.877], [15.178, -14.294, 16.516], [11.985, -18.141, 16.585], [5.678, -11.887, 16.658], [17.325, -15.694, 16.572], [14.166, -19.527, 16.648], [6.591, -13.767, 18.883], [7.068, -11.176, 18.919], [7.567, -8.606, 18.897], [8.83, -15.023, 18.846], [9.316, -12.458, 18.877], [9.799, -9.889, 18.876], [11.074, -16.273, 18.848], [11.555, -13.701, 18.876], [12.045, -11.136, 18.85], [13.312, -17.553, 18.85], [13.789, -14.986, 18.87], [14.288, -12.397, 18.89], [15.503, -18.903, 18.898], [15.975, -16.307, 18.844], [16.489, -13.726, 18.888], [7.953, -13.082, 21.199], [8.449, -10.508, 21.199], [5.228, -14.37, 21.199], [10.183, -14.37, 21.199], [10.678, -11.795, 21.199], [7.458, -15.657, 21.199], [12.412, -15.657, 21.199], [12.908, -13.082, 21.199], [9.688, -16.944, 21.199], [14.642, -16.944, 21.199], [15.138, -14.37, 21.199], [11.917, -18.231, 21.199], [5.724, -11.795, 21.199], [17.367, -15.657, 21.199], [14.147, -19.518, 21.199], [6.591, -13.726, 23.434], [7.086, -11.152, 23.434], [7.582, -8.577, 23.434], [8.82, -15.013, 23.434], [9.316, -12.439, 23.434], [9.811, -9.864, 23.434], [11.05, -16.3, 23.434], [11.545, -13.726, 23.434], [12.041, -11.152, 23.434], [13.28, -17.588, 23.434], [13.775, -15.013, 23.434], [14.27, -12.439, 23.434], [15.509, -18.875, 23.434], [16.004, -16.3, 23.434], [16.5, -13.726, 23.434]]}, "structure_relaxed_by_DFT": {"cell_angstrom": [[-3.716, -6.436, 0.0], [11.148, -6.436, 0.0], [0.0, 0.0, 28.934]], "elements": ["Ti", "Ti", "Ti", "Ti", "Ti", "Ti", "Si", "Si", "Si", "Si", "Si", "Si", "Ti", "Ti", "Ti", "Ti", "Ti", "Ti", "Ti", "Ti", "Ti", "Ti", "Si", "Si", "Si", "Si", "Si", "Si", "Ti", "Ti", "Ti", "Ti", "Ti", "Ti", "Ti", "Ti", "Ti", "Ti", "Si", "Si", "Si", "Si", "Si", "Si", "Ti", "Ti", "Ti", "Ti", "Ti", "Ti", "Ti", "Ti", "Ti", "Ti", "Si", "Si", "Si", "Si", "Si", "Si", "Ti", "Ti", "Ti", "Ti", "W", "W", "W", "W", "W", "W", "W", "W", "W", "W", "W", "W", "W", "W", "W", "W", "W", "W", "W", "W", "W", "W", "W", "W", "W", "W", "W", "W", "W", "W", "W", "W", "W", "W", "W", "W", "W", "W", "W", "W", "W", "W", "W", "W", "W", "W", "W", "W", "W", "W", "W", "W", "W", "W", "W", "W", "W", "W", "W", "W"], "positions_angstrom": [[5.554, -6.539, 14.223], [-1.931, -6.153, 14.238], [6.642, -11.148, 14.299], [2.962, -5.436, 14.134], [-0.846, -1.159, 14.191], [2.631, -8.214, 14.205], [8.199, -6.233, 14.535], [0.632, -6.61, 14.358], [5.04, -9.035, 14.279], [1.392, -2.206, 14.557], [-1.89, -3.582, 14.407], [5.133, -4.073, 14.323], [7.452, -8.462, 13.488], [-0.147, -8.772, 13.354], [7.379, -4.308, 13.078], [0.288, -4.213, 13.442], [9.292, -6.362, 11.869], [1.846, -6.503, 11.829], [4.55, -7.99, 11.842], [0.992, -1.64, 11.908], [-2.78, -4.783, 11.893], [4.656, -4.895, 11.801], [6.657, -6.474, 11.81], [-0.756, -6.429, 11.942], [5.967, -10.243, 11.902], [2.282, -3.98, 11.83], [-1.431, -2.495, 12.006], [2.185, -9.034, 11.79], [7.446, -4.303, 10.552], [-0.013, -4.27, 10.65], [7.485, -8.588, 10.636], [3.679, -2.147, 10.615], [5.573, -6.436, 9.332], [-1.859, -6.436, 9.332], [6.503, -11.264, 9.332], [2.787, -4.828, 9.332], [-0.929, -1.608, 9.332], [2.787, -8.044, 9.332], [8.233, -6.436, 9.332], [0.801, -6.436, 9.332], [5.173, -8.96, 9.332], [1.457, -2.524, 9.332], [-2.259, -3.912, 9.332], [5.173, -3.912, 9.332], [7.432, -8.581, 8.001], [-0.0, -8.581, 8.001], [7.432, -4.291, 8.001], [0.001, -4.291, 8.001], [9.273, -6.436, 6.938], [1.842, -6.436, 6.938], [4.653, -8.059, 6.937], [0.937, -1.623, 6.937], [-2.778, -4.812, 6.937], [4.653, -4.812, 6.937], [6.639, -6.436, 6.653], [-0.793, -6.436, 6.653], [5.971, -10.341, 6.653], [2.255, -3.905, 6.653], [-1.462, -2.532, 6.656], [2.254, -8.968, 6.656], [3.715, -10.726, 5.5], [-0.001, -4.29, 5.5], [7.432, -8.581, 5.5], [0.0, -8.581, 5.5], [7.915, -13.134, 16.523], [8.348, -10.589, 16.624], [5.154, -14.459, 16.494], [10.228, -14.29, 16.505], [10.684, -11.752, 16.454], [7.396, -15.673, 16.524], [12.436, -15.582, 16.526], [12.97, -12.998, 16.585], [9.716, -16.848, 16.44], [14.677, -16.98, 15.845], [15.164, -14.299, 16.493], [11.966, -18.16, 16.557], [5.675, -11.875, 16.662], [17.323, -15.682, 16.56], [14.154, -19.526, 16.644], [6.586, -13.755, 18.864], [7.065, -11.166, 18.893], [7.567, -8.591, 18.884], [8.825, -15.02, 18.821], [9.314, -12.447, 18.848], [9.796, -9.877, 18.848], [11.064, -16.274, 18.832], [11.547, -13.697, 18.848], [12.036, -11.138, 18.836], [13.298, -17.557, 18.821], [13.782, -14.994, 18.823], [14.277, -12.4, 18.863], [15.498, -18.887, 18.867], [15.973, -16.301, 18.826], [16.48, -13.719, 18.867], [7.949, -13.078, 21.187], [8.444, -10.504, 21.187], [5.224, -14.366, 21.187], [10.178, -14.366, 21.187], [10.674, -11.791, 21.187], [7.453, -15.653, 21.187], [12.408, -15.653, 21.187], [12.903, -13.078, 21.187], [9.683, -16.94, 21.187], [14.637, -16.94, 21.187], [15.133, -14.366, 21.187], [11.912, -18.227, 21.187], [5.719, -11.791, 21.187], [17.362, -15.653, 21.187], [14.142, -19.514, 21.187], [6.586, -13.722, 23.422], [7.082, -11.148, 23.422], [7.577, -8.573, 23.422], [8.816, -15.009, 23.422], [9.311, -12.435, 23.422], [9.806, -9.86, 23.422], [11.045, -16.296, 23.422], [11.541, -13.722, 23.422], [12.036, -11.148, 23.422], [13.275, -17.584, 23.422], [13.77, -15.009, 23.422], [14.266, -12.435, 23.422], [15.504, -18.871, 23.422], [16.0, -16.296, 23.422], [16.495, -13.722, 23.422]]}, "run_times": ["search of a film's placings with PET-MAD (124 atoms): 135 s on 16 vCPUs (AMD EPYC).", "r²SCAN+rVV10 relaxation of a slab, 5 runs (60 to 124 atoms): 60 to 1,006 s each on 16 vCPUs (AMD EPYC, Intel Xeon)."]}